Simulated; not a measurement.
{"formula": "MnCo2Al3", "space_group": "P4/mmm", "property": "shifts of the vibrations at Γ with pressure", "method": {"name": "harmonic modes at Γ, from force constants by displacements in r²SCAN, in cells with 2% less and more volume, with the shape and atoms relaxed, in the same magnetic order", "program": "The DFT code, with our own scripts for the modes and their slopes", "known_error": "In our only test on a metal, Sb, the slope was nearly twice the measured one, while in 14 insulators without moments, half of 62 measured slopes, all under 10 cm⁻¹ per GPa, were met within 0.4."}, "notes": ["Those differ slightly, which adds to the error of any difference between the runs, and can by itself fail a check.", "A Grüneisen parameter is −d ln ν/d ln V, and a slope is that times the frequency over the bulk modulus, both at zero pressure and 0 K.", "In our tests, two codes' Grüneisen parameters differed by up to 0.15 for lines above 170 cm⁻¹, and mostly by up to 0.4 for those from 90 to 150, and none under 90 was compared. For a line near 90 cm⁻¹ that pressure softens fast, they were −5.9 and −4.4.", "In our tests on 20 non-magnetic metals in r²SCAN, 1.5 times the k-points along each axis changed the highest line's Grüneisen parameter by 3% or less in 18, and by 10 and 14% in the other two.", "The k-points can move a metal's low modes far: in our tests a denser mesh raised one by half in one metal, and made a large imaginary one real in another.", "The remaining notes are on the crystal's structure and ground state.", "r²SCAN puts the magnetic metals Cr, Fe and Co too low in energy beside many of their compounds, so one that has been made can seem unstable, most of all where that element is among its competing phases.", "r²SCAN can give a metal moments that are too large, or that the real one lacks, and can choose the wrong order."], "caution": "Some of these results are doubtful; see the notes after them.", "structure": {"cell": {"a": 2.865, "c": 8.795}, "sites": [["Mn", "1a", 0, 0, 0], ["Co", "2g", 0, 0, 0.3399], ["Al", "1d", 0.5, 0.5, 0.5], ["Al", "2h", 0.5, 0.5, 0.1857]], "relaxed_in": "r²SCAN", "starting_structure": "a calculated one from the Alexandria database"}, "values": {"highest_mode_slope_cm-1_per_GPa": 3.4, "highest_mode_gruneisen_parameter": 1.05, "least_gruneisen_parameter_of_modes_from_50_cm-1": 1.05, "modes": [{"frequency_cm-1": 167, "symmetry": "Eg", "allowed_in": "Raman", "gruneisen_parameter": 1.5, "slope_cm-1_per_GPa": 2.0, "kinetic_energy_and_motion": "Co 77%, Al 23%"}, {"frequency_cm-1": 177, "symmetry": "Eu", "allowed_in": "infrared", "gruneisen_parameter": 1.38, "slope_cm-1_per_GPa": 1.9, "kinetic_energy_and_motion": "Mn 61%, Co 24%"}, {"frequency_cm-1": 214, "symmetry": "A1g", "allowed_in": "Raman", "gruneisen_parameter": 1.54, "slope_cm-1_per_GPa": 2.5, "kinetic_energy_and_motion": "Co 85%"}, {"frequency_cm-1": 220, "symmetry": "A2u", "allowed_in": "infrared", "gruneisen_parameter": 1.56, "slope_cm-1_per_GPa": 2.7, "kinetic_energy_and_motion": "Mn 62%, Co 32%"}, {"frequency_cm-1": 305, "symmetry": "Eu", "allowed_in": "infrared", "gruneisen_parameter": 1.48, "slope_cm-1_per_GPa": 3.5, "kinetic_energy_and_motion": "Al 85%"}, {"frequency_cm-1": 314, "symmetry": "Eg", "allowed_in": "Raman", "gruneisen_parameter": 1.31, "slope_cm-1_per_GPa": 3.2, "kinetic_energy_and_motion": "Al 77%, Co 23%"}, {"frequency_cm-1": 337, "symmetry": "Eu", "allowed_in": "infrared", "gruneisen_parameter": 1.48, "slope_cm-1_per_GPa": 3.9, "kinetic_energy_and_motion": "Al 68%, Co 26%"}, {"frequency_cm-1": 342, "symmetry": "A2u", "allowed_in": "infrared", "gruneisen_parameter": 1.71, "slope_cm-1_per_GPa": 4.5, "kinetic_energy_and_motion": "Al 68%, Co 19%"}, {"frequency_cm-1": 352, "symmetry": "A1g", "allowed_in": "Raman", "gruneisen_parameter": 1.91, "slope_cm-1_per_GPa": 5.2, "kinetic_energy_and_motion": "Al 85%"}, {"frequency_cm-1": 419, "symmetry": "A2u", "allowed_in": "infrared", "gruneisen_parameter": 1.05, "slope_cm-1_per_GPa": 3.4, "kinetic_energy_and_motion": "Al 94%"}], "bulk_modulus_GPa": 129, "percent_change_of_axes_for_1_percent_of_volume": {"a": 0.35, "c": 0.29}}, "ground_state": {"method": "r²SCAN", "program": "dft", "energy_above_hull_meV_per_atom": 15, "magnetic_order": "antiferromagnetic"}, "notes_on_the_results": {"notes": ["If it's really a metal, free electrons largely hide the infrared lines.", "A separate calculation of its harmonic spectrum, by frozen waves, found no imaginary mode at its own wavevectors."]}, "run_times": {"this_property": ["r²SCAN relaxation in a fixed cell, 4 runs (12 atoms, 576 k-points, spin-polarised): from 13 s (1 step) to 21 s (4 steps) on 16 vCPUs (AMD EPYC), summing to 70 s.", "r²SCAN relaxation in a fixed cell (12 atoms, 576 k-points, spin-polarised, 3 steps): 58 s on 16 vCPUs (AMD EPYC).", "r²SCAN finite-difference Γ-point phonons with their ground state, 3 runs (12 atoms, 576 k-points, spin-polarised): 5.0 to 14 min each on 16 vCPUs, summing to 25 min.", "Together these used 7.1 vCPU-hours."]}}